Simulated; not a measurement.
{"formula": "Ba2MgPd4Ge3", "space_group": "P-4m2", "property": "electric field gradients and quadrupole couplings", "method": {"name": "r²SCAN", "program": "our DFT code", "known_error": "In our tests on 74 crystals, 83 quadrupole couplings of various elements lay typically 10% from the measured ones, and within 25% four times in five, though small ones can be far off."}, "notes": ["The gradients are for atoms at rest. Vzz is the tensor's principal value of largest size. A coupling is the size of eQVzz/h, for the isotope's tabulated quadrupole moment Q (Stone, IAEA, INDC(NDS)-0833, 2021). A site's number counts its element's sites in the structure's order."], "caution": "Some of these results are doubtful; see the notes after them.", "structure": {"cell": {"a": 4.473, "c": 10.697}, "sites": [["Ba", "2g", 0, 0.5, 0.2539], ["Mg", "1a", 0, 0, 0], ["Pd", "1c", 0.5, 0.5, 0.5], ["Pd", "1d", 0, 0, 0.5], ["Pd", "2g", 0, 0.5, 0.8666], ["Ge", "1b", 0.5, 0.5, 0], ["Ge", "2g", 0, 0.5, 0.6158]], "relaxed_in": "r²SCAN", "starting_structure": "a calculated one from the Alexandria database"}, "values": {"sites": {"Ba": {"Vzz_1e21_V_per_m2": -3.66, "asymmetry": 0.38, "isotope": "137Ba", "quadrupole_coupling_size_MHz": 20.9, "highest_NQR_line_MHz": 10.7}, "Mg": {"Vzz_1e21_V_per_m2": 1.01, "asymmetry": 0.0, "Vzz_axis": "along c", "isotope": "25Mg", "quadrupole_coupling_size_MHz": 4.88, "highest_NQR_line_MHz": 1.46}, "Pd1": {"Vzz_1e21_V_per_m2": 5.37, "asymmetry": 0.0, "isotope": "105Pd", "quadrupole_coupling_size_MHz": 85.7, "highest_NQR_line_MHz": 25.7}, "Pd2": {"Vzz_1e21_V_per_m2": 4.97, "asymmetry": 0.0, "isotope": "105Pd", "quadrupole_coupling_size_MHz": 79.4, "highest_NQR_line_MHz": 23.8}, "Pd3": {"Vzz_1e21_V_per_m2": 11.6, "asymmetry": 0.14, "isotope": "105Pd", "quadrupole_coupling_size_MHz": 185, "highest_NQR_line_MHz": 55.2}, "Ge1": {"Vzz_1e21_V_per_m2": -5.41, "asymmetry": 0.0, "isotope": "73Ge", "quadrupole_coupling_size_MHz": 25.7, "highest_NQR_line_MHz": 4.28}, "Ge2": {"Vzz_1e21_V_per_m2": -0.37, "asymmetry": 0.22, "isotope": "73Ge", "quadrupole_coupling_size_MHz": 1.77, "highest_NQR_line_MHz": 0.293}}}, "ground_state": {"method": "r²SCAN", "program": "our DFT code", "energy_above_hull_meV_per_atom": 75, "magnetic_order": "none"}, "notes_on_the_results": {"notes": ["The gradient at Pd1, Pd2 and Pd3 is what is left of large parts that cancel. In our repeats of gradients over 0.3 × 10²¹ V/m² that passed our other checks, our DFT code's and VASP's sizes differed by over a quarter at 3 of 36 sites of Pd and 12 of 55 of Pt.", "At Ba, Pd1, Pd2, Pd3, Ge1 and Ge2, a coarser mesh of k-points may change the gradient by up to a quarter, or by 0.04 × 10²¹ V/m² where it is small."]}, "run_times": {"this_property": ["Our DFT code, r²SCAN single point with electric field gradients (10 atoms, 1,960 k-points): 59 s on 16 vCPUs (Intel Xeon).", "Our DFT code, r²SCAN single point with electric field gradients (10 atoms, 864 k-points): 83 s on 4 vCPUs (Intel Xeon).", "Together these used 21 vCPU-minutes."]}}